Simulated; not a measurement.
{"formula": "SrPd3Al2", "space_group": "P6/mmm", "property": "plasma frequency and Fermi velocity", "method": {"name": "r²SCAN", "program": "The DFT code and BoltzTraP2 26.3.1", "known_error": "In our tests on 28 metals, its plasma frequencies missed the measured ones by 13% in the median and were mostly too high, most of all in the magnets Fe and FeSn, at 1.7 and 2.6 times the measured."}, "notes": ["BoltzTraP2 interpolated the bands from 952 irreducible k-points. The sums over the Fermi surface are at 300 K, without spin–orbit coupling. The plasma frequency is Drude's, unscreened. All electrons are taken to have one mean free path λ, which isn't calculated. Correlations that make electrons heavier are left out."], "caution": "Some of these results are doubtful; see the notes after them.", "values": {"plasma_frequency_eV": 4.97, "rms_fermi_velocity_1e5_m_per_s": 9.16, "resistivity_times_mean_free_path_1e-16_ohm_m2": 20.4, "lowest_plasma_frequency_eV": 2.31, "highest_plasma_frequency_eV": 7.97, "resistivity_times_mean_free_path_along_best_axis_1e-16_ohm_m2": 8.63, "resistivity_times_mean_free_path_along_worst_axis_1e-16_ohm_m2": 64.0}, "structure": {"cell": {"a": 5.712, "c": 3.919}, "sites": [["Sr", "1a", 0, 0, 0], ["Pd", "3g", 0.5, 0, 0.5], ["Al", "2c", "1/3", "2/3", 0]], "relaxed_in": "r²SCAN", "starting_structure": "a calculated one from the Open Quantum Materials Database"}, "ground_state": {"method": "r²SCAN", "program": "dft", "energy_above_hull_meV_per_atom": 0, "magnetic_order": "none"}, "notes_on_the_results": {"notes": ["The plasma frequency is 2.31 eV in the ab plane and 7.97 along c, with a root mean square of 4.97. On their own k-mesh, these sums have 0.21 states per eV and atom at the Fermi level.", "The resistivity times λ is 64.0 × 10⁻¹⁶ Ω m² in the ab plane and 8.63 along c, with a harmonic mean of 20.4.", "Its free electrons move almost only along one direction. Such a metal often opens a gap by a Peierls distortion, which needs a larger cell or less symmetry than the relaxation allows."]}, "run_times": {"this_property": ["r²SCAN single point with band energies, 5 runs (6 atoms, 490 k-points): from 15 s (bands at 70 k-points) to 27 s (bands at 320 k-points) on 4 vCPUs (AMD EPYC), summing to 1.7 min.", "r²SCAN single point with band energies, 2 runs (6 atoms, 490 k-points): 8 s (bands at 360 k-points) and 10 s (bands at 952 k-points) on 16 vCPUs (AMD EPYC).", "BoltzTraP2, band interpolation and Boltzmann transport, 4 runs (6 atoms, 5 bands): from 10 s (70 irreducible k-points) to 16 s (952 irreducible k-points) on 4 vCPUs (Intel Xeon), summing to 47 s.", "Together these used 15 vCPU-minutes."]}}